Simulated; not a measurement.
{"formula": "Ba2PdZn6Ga", "space_group": "R-3m", "property": "orbital make-up of the electronic states", "method": {"name": "r²SCAN, with Löwdin's projections of the states", "program": "our DFT code", "known_error": "In our tests on 61 crystals, our DFT code and VASP agreed within 0.05 eV on a centre and 1 point on a share nine times in ten, but another choice of orbitals often changes a share by 10 to 60% of itself, and typically moves a centre by 0.1 eV, or by 0.3 for an early metal's d and 0.7 for a metal's p."}, "notes": ["Our DFT code projects the states on free atoms' orbitals, made orthogonal by Löwdin's method, and our own script averages over energy, so counts and shares are approximate.", "A shell's centre is the mean energy of the middle 80% of its filled states, over all its element's atoms, and its marks are the means around their 10% and 90% points. Its count includes its share of the bonds, so a formally empty shell has one too.", "In our tests against measurement (in arXiv:1505.05245 and arXiv:2007.11150), r²SCAN put the d states of Zn and Cd 1.6 to 3.2 eV too high.", "Energies are from the Fermi level, and states are counted down to −12 eV, or −17 for Ba 5p, Zn 3d, Ga 4s and Ga 4p. A shell may have gaps between its marks, so its centre is a mean and needn't be a level. Weight in a distant band can pull a mark far out, and the centre too.", "Densities of states are of both spins, and are converged to about 5%, except beside narrow peaks and in dips. Those at the Fermi level are averaged over about 0.1 eV, so beside a steep edge they take in its tail.", "The empty d shell of Ba is projected on for the shares, and not for the counts.", "The d shell of Ba is wide enough to take in part of the neighbours' states, so its weight at the Fermi level can be too high.", "These states are calculated without spin–orbit coupling, which would split Ba 5p."], "caution": "Some of these results are doubtful; see the notes after them.", "structure": {"cell": {"a": 6.627, "c": 17.614}, "sites": [["Ba", "6c", 0, 0, 0.2065], ["Pd", "3a", 0, 0, 0], ["Zn", "18h", 0.1317, 0.8683, 0.6203], ["Ga", "3b", 0, 0, 0.5]], "relaxed_in": "r²SCAN", "starting_structure": "a calculated one from the Alexandria database"}, "values": {"filled_shells": {"Ba 5p": {"electrons_per_atom": 6.0, "centre_eV": -14.08, "lower_mark_eV": -14.3, "upper_mark_eV": -13.9}, "Pd 4d": {"electrons_per_atom": 9.6, "centre_eV": -3.47, "lower_mark_eV": -5.1, "upper_mark_eV": -2.5}, "Zn 3d": {"electrons_per_atom": 10.0, "centre_eV": -7.47, "lower_mark_eV": -7.9, "upper_mark_eV": -7.1}, "Ga 4s": {"electrons_per_atom": 1.6, "centre_eV": -6.35, "lower_mark_eV": -8.9, "upper_mark_eV": -2.1}, "Ga 4p": {"electrons_per_atom": 3.6, "centre_eV": -2.57, "lower_mark_eV": -6.8, "upper_mark_eV": -0.5}}, "states_at_the_fermi_level_per_eV_per_atom": 0.45, "mean_states_per_eV_per_atom_in_ranges_from_the_fermi_level": {"−1.5 to 0 eV": 0.39, "−0.3 to 0 eV": 0.61, "0 to 0.3 eV": 0.51, "0 to 1.5 eV": 0.39}, "shares_at_the_fermi_level_percent": {"Ba 5d": 37, "Ga 4p": 11, "Pd 4d": 4, "Zn 3d": 1, "the rest": 47}, "states_at_the_fermi_level_per_eV_per_atom_of_its_element": {"Ba 5d": 0.83, "Pd 4d": 0.16, "Zn 3d": 0.008, "Ga 4s": 0.022, "Ga 4p": 0.5}}, "ground_state": {"method": "r²SCAN", "program": "our DFT code", "energy_above_hull_meV_per_atom": 62, "magnetic_order": "none"}, "notes_on_the_results": {"notes": ["Within 1.5 eV of the Fermi level the density of states, per eV and atom and averaged over about 0.1 eV, is highest (0.76) at −0.25 eV. It stays above half of that from −0.42 to +0.28 eV. Within 1.5 eV of the Fermi level it is lowest (0.23) at −0.50 eV.", "The rest of the states lies in shells that aren't named, such as most elements' outer s, or in no orbital, as between the atoms. At the Fermi level it is so large that the named shells are a poor description. Most metals' empty p shells aren't projected on, so their neighbours' counts and shares take in part of that weight."]}, "run_times": {"this_property": ["Our DFT code, r²SCAN single point with density of states, 2 runs (10 atoms, 7×7×7 k-mesh, 12×12×12 k-mesh for the density of states): 24 to 32 s each on 16 vCPUs (AMD EPYC).", "Of these, the runs added for the analysis of the shells (methods run: r²SCAN) used 6.4 vCPU-minutes.", "Of these, the runs added for the analysis of the Fermi level (methods run: r²SCAN) used 8.5 vCPU-minutes.", "A calculation may also rest on runs that weren't added for it."]}}